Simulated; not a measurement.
{"step": "cyclo[CH(O)CHCHCHCH]* → cyclo[CCH(O)CHCHCH]* + H*", "face": "Ru(10-15)", "about": "Part of a network of reactions for the thermal atomic layer deposition of Ru on itself. The slab was cut from the crystal at rev-vdW-DF2's lattice (a = 2.711, c = 4.276 Å), and is 7.2 Å thick, with its lowest 50% of atoms held. It has narrow (0001) terraces, between steps of both close-packed sorts. In rev-vdW-DF2's tests of this slab with Cl, CO and an adatom, a finer k-mesh than the energies' moved an energy of adsorption by up to 0.01 eV (0.6%), a wider cell (where the site was the same) by 0.01 eV (0.6%), and more held layers by 0.13 eV (7.0%), where the percentages are of those energies' mean size.", "method": "Plane-wave PAW DFT in our DFT code. rev-vdW-DF2 made the structures and vibrations, from starts that learned potentials proposed, and r²SCAN+rVV10, optB88-vdW and RPBE are single points on those structures. optB88-vdW is close kin to rev-vdW-DF2, so their agreement shows little, and RPBE has no dispersion, so it binds large fragments too weakly. A star marks what is adsorbed. Each fragment is alone in its cell on a clean face, where a film that grows is crowded and rough. Energies are electronic, with no zero-point energy unless they say so. The slab is Ru80, with its lowest 40 atoms held, in a cell of 1.35 nm² by 22.5 Å, with a dipole correction. Its k-mesh is 2×2 shifted for structures and 3×3 for energies, which are extrapolated from a Gaussian smearing of 0.2 eV. Each energy had a search for lower electronic states. rev-vdW-DF2's also tested for a magnet, and the other methods have spin only where it found one. Wavenumbers are with the slab held still, so by the reduced mass the stretch of a bond to one of its atoms is too low, by up to about half where that atom is much the lighter. Reactants and products are each at their lowest found, and apart, from runs that aren't among those timed here. Atoms count as bonded within 1.22 times the sum of their covalent radii plus 0.1 Å, and hollows of different stacking aren't told apart.", "search": "The learned potential PET-MAD began 18 scans and 40 guesses with the bonds half made, and refined the lowest, which it also tried at 24 other places. Another learned potential climbed from 32 copies of the lowest tops. DFT tried 2 of the lowest paths, and a lower one may exist. Moves between sites and conformers are taken to be faster than the step. One calculator jumped between all these structures, which is the likely cause of any warning on its trajectory's energy.", "known_errors": ["Against 15 barriers of small molecules on Ru, Rh, Ir and NiAl, derived from measurements (three are those of functionals that match molecular beams, one of them RPBE), the mean absolute error was 0.41 eV (46% of the mean size) in rev-vdW-DF2, 0.50 (55%) in r²SCAN+rVV10, 0.35 (39%) in optB88-vdW and 0.16 (18%) in RPBE. On average rev-vdW-DF2 put the 7 from the gas 0.56 eV (77%) too low, the 5 splittings on the surface 0.29 eV (31%) too low and the 3 recombinations 0.28 eV (22%) too high. In rev-vdW-DF2, 29 differences between them of over 0.2 eV (0.87 on average) were 58% off, and 86% had the right sign. So rev-vdW-DF2 missed our pass mark (0.2 eV and 25%, with differences under 50% off and 85% right in sign). RPBE met it. Trends between faces are barely tested. No measured case had a halogen, a precursor or a large ligand, or was on Mo or a silicide.", "A random 162 steps were searched again on PET-MAD alone, about three times as hard and from another seed. In rev-vdW-DF2 its top was over 0.1 eV lower (about 14% of a typical barrier) in 24, and that much higher in 11. Only 10 of the lower ones were converged saddles that lead to the products, and those were at most 0.5 eV lower.", "As a test of the program alone, VASP made r²SCAN+rVV10 single points on the same structures for 1099 steps of smaller fragments without spin. Its barriers differed from our DFT code's by a mean 0.004 eV (0.6% of their mean size), and by at most 0.03."], "outcome": "The top is a saddle that was converged on DFT's forces, with a negative curvature along its mode. DFT relaxations from its two sides gave the structures before and after it. Those could stop at 0.05 eV/Å, so either may be a shelf and no true minimum.", "top_above_the_reactants_eV": {"rev-vdW-DF2": 0.52, "r²SCAN+rVV10": 0.46, "optB88-vdW": 0.68, "RPBE": 1.09, "range": "0.63 eV, 92% of their mean size (0.22 eV without RPBE)"}, "reaction_energy_eV": {"rev-vdW-DF2": -0.15, "r²SCAN+rVV10": -0.27, "optB88-vdW": -0.02, "RPBE": 0.4, "range": "0.67 eV, 319% of their mean size (0.25 eV without RPBE)", "signs": "differ, but only by RPBE's"}, "rates": {"about": "By transition-state theory, at kT/h over the highest in free energy of the top and the two sides, with no tunnelling, diffusion or count of equivalent paths. Where two fragments meet, a constant is per site, and is to be multiplied by both coverages. The adsorbate's atoms vibrate harmonically on a rigid slab, with imaginary modes and those under 50 cm⁻¹ raised to that, which understates the entropy of what is loosely bound.", "°C": [200, 300, 400], "forward": {"rev-vdW-DF2_zero_point_change_to_the_top_eV": -0.19, "rev-vdW-DF2_prefactor_over_the_top_at_300_°C_per_s": "4.0e+12", "log10_rate_constant_per_s": {"rev-vdW-DF2": [9.0, 9.7, 10.2], "r²SCAN+rVV10": [9.6, 10.2, 10.6], "optB88-vdW": [7.3, 8.3, 9.0], "RPBE": [2.9, 4.6, 5.9], "range": [6.7, 5.6, 4.7], "range_without_RPBE": [2.3, 1.9, 1.6]}}, "backward": {"rev-vdW-DF2_zero_point_change_to_the_top_eV": -0.03, "rev-vdW-DF2_prefactor_over_the_top_at_300_°C_per_s": "9.5e+12", "log10_rate_constant_per_s": {"rev-vdW-DF2": [6.1, 7.3, 8.2], "r²SCAN+rVV10": [5.4, 6.8, 7.7], "optB88-vdW": [5.8, 7.1, 8.0], "RPBE": [5.8, 7.1, 8.0], "range": [0.7, 0.5, 0.5], "range_without_RPBE": [0.7, 0.5, 0.5]}}}, "in_rev-vdW-DF2": {"apart": {"cyclo[CH(O)CHCHCHCH]*": "O to 1 Ru; C to 1 Ru (×4)", "H*": "H to 2 Ru", "cyclo[CCH(O)CHCHCH]*": "O to 2 Ru; C to 2 Ru; C to 1 Ru (×3)"}, "along_the_path": {"before": {"eV_against_the_top_on_the_structures_mesh": -0.28, "parting_C10–H11_Å": 1.16, "bonded": "O to 2 Ru; C to 1 Ru (×2); C to 2 Ru (×2); H to 1 Ru"}, "top": {"eV_against_the_top_on_the_structures_mesh": 0.0, "parting_C10–H11_Å": 1.55, "bonded": "O to 2 Ru; C to 1 Ru (×3); C to 2 Ru; H to 1 Ru"}, "after": {"eV_against_the_top_on_the_structures_mesh": -0.58, "parting_C10–H11_Å": 2.6, "bonded": "O to 2 Ru; C to 1 Ru (×3); C to 2 Ru; H to 2 Ru"}}, "at_the_top": {"bonds_to_the_slab_Å": {"O1–Ru(s)": [2.06, 2.14], "C4–Ru(s)": [2.16], "C6–Ru(s)": [2.36], "C8–Ru(s)": [2.27], "C10–Ru(s)": [2.11, 2.14], "H11–Ru(s)": [1.71]}, "own_bonds_Å": {"O1–C2": 1.42, "C2–C4": 1.54, "C4–C6": 1.48, "C6–C8": 1.44, "C2–C10": 1.54, "C8–C10": 1.49}, "bader_charge_e": -1.08, "bader_charges_e": {"O1": -1.0, "C2": 0.51, "C4": -0.14, "C6": -0.14, "C8": -0.12, "C10": -0.27}, "work_function_eV": {"clean": 4.87, "with_it": 4.52}, "d_band_centre_of_the_bonded_atoms_when_clean_eV": -1.46, "largest_move_of_a_slab_atom_Å": 0.1, "wavenumbers_cm-1": "933i 128 174 240 275 323 367 418 444 501 557 610 681 690 719 805 881 914 943 981 999 1016 1065 1142 1212 1252 1270 1296 1690 2830 2997 3039 3066", "structure_Å": "O1 0.00 0.00 0.66; C2 -0.35 -1.22 1.30; H3 0.01 -1.14 2.35; C4 -1.87 -1.50 1.29; H5 -2.47 -0.90 1.99; C6 -1.99 -2.97 1.41; H7 -2.70 -3.45 2.08; C8 -0.75 -3.58 1.03; H9 -0.42 -4.56 1.38; C10 0.20 -2.50 0.65; H11 1.48 -3.17 1.21; Ru(s) -0.46 0.17 -1.42; Ru(s) 1.85 0.40 -0.15; Ru(s) -2.54 -1.40 -0.75; Ru(s) -2.19 -4.09 -0.66; Ru(s) -0.14 -2.54 -1.47; Ru(s) 2.15 -2.34 -0.12"}}, "run_times": ["a search for a fragment's poses with the learned potential PET-MAD (91 atoms): 843 s on 16 vCPUs (Intel Xeon).", "a search for a step's saddles with the learned potential PET-MAD (91 atoms): 594 s on 16 vCPUs (Intel Xeon).", "rev-vdW-DF2 search for a saddle and its ends in our DFT code, with the learned potential PET-MAD choosing the steps (91 atoms): 866 s on 16 vCPUs (Intel Xeon).", "rev-vdW-DF2 relaxation of a slab in our DFT code (80 atoms): 45 s on 16 vCPUs (AMD EPYC).", "rev-vdW-DF2 single point on a slab in our DFT code, with a search for lower electronic states, 3 runs (80 to 91 atoms): 29 to 412 s each on 16 vCPUs (AMD EPYC).", "r²SCAN+rVV10 single point on a slab in our DFT code, with a search for lower electronic states, 2 runs (80 to 91 atoms): 156 to 1,055 s each on 16 vCPUs (AMD EPYC, Intel Xeon).", "optB88-vdW single point on a slab in our DFT code, with a search for lower electronic states, 2 runs (80 to 91 atoms): 54 to 77 s each on 16 vCPUs (AMD EPYC).", "RPBE single point on a slab in our DFT code, with a search for lower electronic states, 2 runs (80 to 91 atoms): 37 to 72 s each on 16 vCPUs (AMD EPYC).", "searches for saddles and their ends with a learned potential, and not DFT (91 atoms): 22 s on one shared H100.", "rev-vdW-DF2 force constants of an adsorbate by finite differences in our DFT code, 2 runs (91 atoms): 963 to 2,451 s each on 16 vCPUs (Intel Xeon)."]}